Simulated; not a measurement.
{"formula": "V2Ni9Pd", "space_group": "P4/mmm", "property": "relaxed structure and formation energy", "method": {"name": "r²SCAN", "program": "dft", "known_error": "On magnetic metals in our tests, it missed measured formation enthalpies by 0.08 eV per atom and volumes by 2% on average. Its competing phases and elements may have used any of our builds. Put on one zero, their energies agreed within 0.13 meV per atom in nine of ten, but about one magnetic run in fifty ended in another state."}, "notes": ["A learned potential took the relaxation's first steps, and DFT finished it. No distortion of lower symmetry was looked for, except any that an order of spins or orbitals brings, so the crystal may be unstable against one.", "The hull is built from a list of measured and predicted phases of these elements, in the same method. Most of those were relaxed by a learned potential and then loosely by DFT, which in a few left the potential's cell as it was.", "In our tests the cohesive energies of 22 transition metals missed by 0.4 eV per atom on average, and a compound carries its elements' errors in proportion.", "The states at the Fermi level are averaged over about 0.1 eV.", "A label such as Ni1 counts that element's sites, in the structure's order.", "The formation energy is relative to bcc V, ferromagnetic fcc Ni and fcc Pd (ferromagnetic in r²SCAN, unlike the real metal; the moments lower that metal by about 10 meV per Pd atom).", "Our list of phases has no other structure of this formula, so none was compared."], "caution": "Some of these results are doubtful; see the notes after them.", "values": {"formation_energy_eV_per_atom": -0.123, "energy_above_hull_meV_per_atom": 34, "cohesive_energy_eV_per_atom": 4.73, "band_gap_eV": 0.0, "states_at_fermi_level_per_eV_per_atom": 0.5, "unenhanced_sommerfeld_coefficient_mJ_per_K2_per_mol_of_atoms": 1.17, "density_g_per_cm3": 9.18, "volume_Å3_per_atom": 11.11, "magnetic_order": "antiferromagnetic", "kind_of_order_is_decided_in_this_method": true, "net_moment_μB_per_formula_unit": 0.0, "dimensions_of_bonding": 3, "is_polar": false, "nearest_neighbours_Å": {"V–Ni": 2.4, "Ni–Ni": 2.46, "Ni–Pd": 2.51}, "neighbours": {"V": "12 Ni (4 at 2.40, 4 at 2.51 and 4 at 2.53 Å) [cuboctahedron]", "Ni1": "4 Pd at 2.51 Å and 8 Ni at 2.59 Å [cuboctahedron]", "Ni2": "8 Ni (4 at 2.46 and 4 at 2.51 Å) and 4 V at 2.53 Å [cuboctahedron]", "Ni3": "8 Ni at 2.46 Å and 4 V at 2.51 Å [cuboctahedron]", "Ni4": "2 V at 2.40 Å, 8 Ni (2 at 2.46, 4 at 2.51 and 2 at 2.59 Å) and 2 Pd at 2.59 Å [cuboctahedron]", "Pd": "12 Ni (4 at 2.51 and 8 at 2.59 Å) [cuboctahedron]"}, "shortest_distances_of_other_pairs_Å": {"V–Pd": 3.5, "V–V": 3.54, "Pd–Pd": 3.54}, "lowest_mixture_of_other_formulas": [{"formula": "VNi3", "space_group": "I4/mmm", "share_of_atoms": 0.6, "formation_energy_eV_per_atom": -0.223, "structure_is_from": "the Materials Project"}, {"formula": "Ni", "share_of_atoms": 0.3}, {"formula": "VPd5", "space_group": "Cmmm", "share_of_atoms": 0.1, "formation_energy_eV_per_atom": -0.224, "structure_is_from": "Alexandria"}], "energy_above_that_mixture_meV_per_atom": 34}, "structure": {"cell": {"a": 3.544, "c": 10.611}, "sites": [["V", "2g", 0, 0, 0.3298], ["Ni", "1c", 0.5, 0.5, 0], ["Ni", "2e", 0, 0.5, 0.5], ["Ni", "2h", 0.5, 0.5, 0.339], ["Ni", "4i", 0, 0.5, 0.1779], ["Pd", "1a", 0, 0, 0]], "relaxed_in": "r²SCAN", "before_relaxation": {"source": "a calculated one from the Alexandria database", "space_group": "P4/mmm", "cell": {"a": 3.585, "c": 10.75}, "sites": [["V", "2g", 0, 0, 0.3298], ["Ni", "1c", 0.5, 0.5, 0], ["Ni", "2e", 0, 0.5, 0.5], ["Ni", "2h", 0.5, 0.5, 0.3394], ["Ni", "4i", 0, 0.5, 0.1779], ["Pd", "1a", 0, 0, 0]]}}, "notes_on_the_results": {"notes": ["Only some starts reach its moments, and DFT often gives such a metal moments that the real one lacks, so this one's may not be real."]}, "run_times": {"relaxation_and_ground_state": ["The learned potential PET-OMat, first guess at the structure, which DFT may not use (12 atoms): 10 s on 4 vCPUs (AMD EPYC).", "r²SCAN single point, 8 runs (12 atoms): from 12 s (256 k-points, light settings) to 30 s (768 k-points) on 4 vCPUs, summing to 2.6 min.", "r²SCAN single point, 7 runs (spin-polarised): from 16 s (24 atoms, 128 k-points, light settings) to 71 s (24 atoms, 384 k-points) on 16 vCPUs (AMD EPYC), summing to 3.7 min.", "r²SCAN relaxation, 4 runs (12 atoms, 288 k-points, spin-polarised): from 11 s (2 steps) to 16 s (5 steps) on 16 vCPUs (AMD EPYC), summing to 55 s.", "r²SCAN single point with band energies (24 atoms, 384 k-points, bands at 170 k-points, spin-polarised): 1.8 min on 16 vCPUs (AMD EPYC).", "Together these used 1.9 vCPU-hours."]}}